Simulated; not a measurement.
{"film": "amorphous In–Ga oxide (In:Ga = 1:1)", "defect": "one added H", "method": "Plane-wave PAW DFT in VASP 6.6.1, with the potentials In_d, Ga_d_GW, Zn, O and H, at 450 eV, in a periodic amorphous cell of about 72 metal atoms, made self-consistent at the one k-point (¼, ¼, ¼). Each run begins with a rough one in PBEsol, which in a charged cell gives a BRMIX warning, as it starts from neutral atoms. Every run is a single point at a structure that r²SCAN relaxed in our DFT code, in a cell that a learned potential had quenched. A defect's structure is a minimum from a search about one site. It needn't be the lowest there, nor its charge the stable one. The cell has one defect for about 100 O, and a uniform background cancels any charge. Its O are matched to the perfect film's by the least movement, which also names any vacant site, and a distance from the defect is from the nearest of that site and its H. r²SCAN and LAK are meta-GGAs, and HSE06 is a screened hybrid. A shift is a core electron's binding energy, as XPS sees it, less its element's mean in the perfect cell. An initial-state shift has no hole, and is that of the depth of r²SCAN's 1s level, for the metals too. A shift with the hole comes from the cost in total energy of taking an electron from one atom's O 1s, In 3d, Ga 2p or Zn 2p shell and out of the cell, while the valence electrons relax, without spin, and the atoms and the other core electrons are held. That cost less the 1s level's depth is set against its mean over eight O, or two atoms of that metal, drawn at random from the perfect cell, and the difference is added to the initial-state shift. A defect's cell is aligned with the perfect one on the levels of the half of the atoms that lie furthest from the defect. The atoms described are any hydroxyl's O, the nearest metal to any H on metal and, where electrons are trapped, the nearby metal or pair of metals whose spheres gain most s electrons in r²SCAN. Beside an H, those must also match the metals that hold the electrons in our DFT code. If that leaves no O or no metal, the most changed one is added, which is that within 4 Å whose 1s level the defect moves most, up or down. In, Ga and Zn count as bonded to O within 2.65, 2.35 and 2.5 Å, and to H within 2.45, 2.2 and 2.25, and H to O within 1.3.", "film's_making": "The film is modelled by 8 cubic, periodic and stoichiometric cells of 180 atoms, with no surface and no hydrogen of their own. A learned potential cooled each from a melt, at 10 K/ps from 1,900 to 700 K, at no pressure. r²SCAN relaxed the cells to zero pressure, though a cube keeps a shear stress of about 1 GPa, and aged them: it put a vacancy (neutral, and +2) or a proton at each O, or a hydride beside each metal atom, relaxed, undid that and relaxed again, and kept any form that was over 0.04 eV lower with no O–O or metal–metal bond. A wider search can still find lower ones. A sputtered or ALD film isn't made so, and its structure may differ.", "known_errors": "An initial-state shift can have the wrong sign beside a defect: in our first 450 or so defects, r²SCAN's hole added 0.4 to 1.0 eV at a hydroxyl, and took 0.3 to 1.0 eV from a metal with trapped electrons, 0.2 ± 0.1 from a hydride's metal and 0.1 ± 0.2 from an O beside a vacancy. Beside a charged defect that was alone, with no free carriers, the shifts would be roughly 0.2 eV higher for each positive charge and lower for each negative one, which can be 100% of them, and that isn't added. The few drawn atoms leave the zero of the shifts with a hole unsure by about 0.04 eV, or 8% of a shift of 0.5 eV. In five defects' cells, a cutoff of 600 eV or four k-points moved r²SCAN's shifts by at most 0.01 eV, or 2% of their mean size. Between gases, such shifts were within about 5% of those of PySCF with all electrons, though each metal had only two or three gases. No larger cell was tried, and no second code has repeated a film.", "lab_check": "Against hydroxyls' measured O 1s shifts in eight crystalline hydroxides and oxyhydroxides, r²SCAN's were 14% (0.16 eV) off on average, mostly too small, which passes our bar of 25%. LAK's and HSE06's were 12% off. In amorphous InGaZnO₄, ZnGa₂O₄ and ZnAl₂O₄, seven separations of O 1s from a metal's line, less the same in that metal's own oxide, were 92% (0.23 eV) off in r²SCAN, which misses that bar, though the sources themselves scatter by 0.1 to 0.3 eV. The shifts of metal–metal bonds in GaSe and InSe had the right sign and were 33% too small, but are too few for a test. No shift at a vacancy or a hydride was checked.", "series": "XPS shifts: added H atoms in amorphous In–Ga oxide (In:Ga = 1:1)", "cell": {"name": "cell 2, site 102", "atoms_with_no_defect": "In36 Ga36 O108", "side_Å": 13.21, "film's_density_g/cm³": 6.02}, "charge": "−1", "hydrogen_is": "H on metal", "atoms_within_4_Å_of_the_defect_or_described_below,_by_their_numbers_in_this_cell,_xyz_in_Å": "H 180: 0.00 0.00 0.00; In 19: 0.32 -0.75 -1.58; Ga 64: 1.09 1.56 0.77; In 22: -0.75 -0.55 2.10; O 152: -0.49 1.47 1.75; O 103: 2.30 0.14 0.65; O 172: -1.80 -0.58 -1.75; O 123: -1.21 -2.24 0.98; O 130: 1.68 2.17 -0.86; O 175: 0.92 -1.78 2.32; O 139: -0.21 1.25 -2.82; O 160: 1.17 -2.79 -0.82; O 99: 2.29 -0.42 -2.17; O 92: -1.74 2.52 -0.90; Ga 53: -2.05 1.24 -2.27; O 102: -3.24 -0.01 0.67; In 25: -2.52 2.00 0.96; Ga 54: 3.23 0.74 -0.91; Ga 44: 0.33 -3.32 0.83; Ga 49: 0.89 2.79 -2.42; In 3: 2.81 -0.85 2.46; In 28: -3.14 -2.33 0.26; O 164: -0.17 -2.17 -3.28; O 84: 2.23 2.58 1.97", "about_this_form": ["The perfect film here is a lower form of the cell, to which the search for this defect led, though the drawn atoms are the first form's.", "This form came from a search for H on metal, which usually isn't the lowest at this charge: in r²SCAN a hydroxyl beside a metal–metal bond is often lower."], "atoms": [{"line": "O 1s of atom 172", "is": "the most changed O within 4 Å", "neighbours_(and_how_many_O_each_metal_has)": "Ga at 1.86 Å (4 O), Ga at 1.91 Å (5 O), In at 2.14 Å (5 O)", "from_the_defect_Å": 2.58, "in_the_perfect_film": "Ga at 1.90 Å (4 O), Ga at 1.96 Å (5 O), In at 2.07 Å (5 O)", "moved_from_there_Å": 0.23, "initial-state_shift_in_r²SCAN_eV": -0.74, "of_which_the_change_from_the_perfect_film_eV": -0.73, "shift_with_the_hole_eV": {"r²SCAN": -0.67, "LAK": -0.68, "HSE06": -0.71}}, {"line": "In 3d of atom 19", "is": "the nearest metal to an H on metal", "neighbours": "O at 2.08, 2.14, 2.26, 2.33 and 2.41 Å; H at 1.78 Å; nearest metal Ga at 2.92 Å", "from_the_defect_Å": 1.78, "in_the_perfect_film": "O at 2.02, 2.07, 2.21, 2.25 and 2.37 Å; nearest metal Ga at 2.87 Å", "moved_from_there_Å": 0.17, "initial-state_shift_in_r²SCAN_eV": -0.24, "of_which_the_change_from_the_perfect_film_eV": -0.63, "shift_with_the_hole_eV": {"r²SCAN": -0.46, "LAK": -0.44, "HSE06": -0.51}}], "other_atoms_within_4_Å": {"columns": "the atom (and its neighbours), its distance from the defect in Å, its initial-state shift in r²SCAN, and the change in that from the perfect film, in eV", "rows": ["Ga 64 (4 O and 1 H, was 4 O) 2.05 0.10 -0.20", "In 22 (4 O and 1 H, was 4 O) 2.30 0.11 -0.11", "O 152 (In2Ga) 2.34 0.22 -0.33", "O 103 (InGa2) 2.39 -0.72 -0.71", "O 123 (In2Ga) 2.73 -0.30 -0.13", "O 130 (Ga3) 2.88 -0.16 -0.20", "O 175 (In3Ga) 3.06 -0.01 -0.17", "O 139 (In2Ga2) 3.09 -0.34 -0.13", "O 160 (In3Ga) 3.13 0.06 -0.18", "O 99 (In3Ga) 3.18 -0.20 -0.18", "O 92 (InGa2) 3.19 -0.44 -0.02", "Ga 53 (5 O) 3.30 -0.20 -0.16", "O 102 (In3Ga) 3.31 -0.42 0.01", "In 25 (6 O) 3.35 -0.45 -0.02", "Ga 54 (6 O) 3.43 -0.25 -0.23", "Ga 44 (5 O) 3.44 -0.14 -0.10", "Ga 49 (5 O) 3.80 -0.23 -0.04", "In 3 (6 O) 3.83 -0.30 -0.26", "In 28 (6 O) 3.92 -0.30 -0.02", "O 164 (In3Ga) 3.94 0.17 -0.15", "O 84 (Ga3) 3.94 0.53 -0.33"]}, "initial-state_shifts_in_r²SCAN_of_the_cell's_108_O": {"mean_change_from_the_perfect_film_of_the_13_within_4_Å_eV": -0.25, "greatest_eV": {"here": 0.92, "at_the_same_sites_in_the_perfect_film": 0.89}, "number_over_+0.8_eV": {"here": 2, "at_the_same_sites_in_the_perfect_film": 3}}, "rough_addition_to_the_shifts_beside_the_defect_if_it_were_alone,_with_no_background_or_free_carriers,_as_a_point_charge_in_the_film's_calculated_static_permittivity_eV": -0.2, "mean_seconds_for_one_hole_on_16_vCPUs,_with_the_last_two_starting_from_r²SCAN's_orbitals": {"the start in PBEsol": 280, "r²SCAN": 410, "LAK": 636, "HSE06": 3211}, "run_times": ["r²SCAN ground state, with core levels and field gradients, in VASP, 2 runs (180 to 181 atoms): 596 to 660 s each on 16 vCPUs (Intel Xeon).", "single points with a core hole in r²SCAN, then LAK, then HSE06, in VASP, 2 runs (181 atoms): 4,385 to 4,690 s each on 16 vCPUs (AMD EPYC).", "LAK ground state, with core levels and field gradients, in VASP (181 atoms): 790 s on 16 vCPUs (Intel Xeon).", "HSE06 ground state, with core levels and field gradients, in VASP (181 atoms): 5,999 s on 16 vCPUs (AMD EPYC)."]}